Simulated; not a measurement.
{"formula": "SrAlGe3", "space_group": "I4mm", "property": "electric field gradients and quadrupole couplings", "method": {"name": "r²SCAN", "program": "dft", "known_error": "In our tests on 74 crystals, 83 quadrupole couplings of various elements lay typically 10% from the measured ones, and within 25% four times in five, though small ones can be far off."}, "notes": ["The gradients are for atoms at rest. Vzz is the tensor's principal value of largest size. A coupling is the size of eQVzz/h, for the isotope's tabulated quadrupole moment Q (Stone, IAEA, INDC(NDS)-0833, 2021). A site's number counts its element's sites in the structure's order."], "caution": "Some of these results are doubtful; see the notes after them.", "values": {"sites": {"Sr": {"Vzz_1e21_V_per_m2": -2.97, "asymmetry": 0.0, "isotope": "87Sr", "quadrupole_coupling_size_MHz": 21.9, "highest_NQR_line_MHz": 3.66}, "Al": {"Vzz_1e21_V_per_m2": -0.4, "asymmetry": 0.0, "Vzz_axis": "along c (towards a neighbouring Ge)", "isotope": "27Al", "quadrupole_coupling_size_MHz": 1.41, "highest_NQR_line_MHz": 0.422}, "Ge1": {"Vzz_1e21_V_per_m2": -9.96, "asymmetry": 0.0, "isotope": "73Ge", "quadrupole_coupling_size_MHz": 47.2, "highest_NQR_line_MHz": 7.87}, "Ge2": {"Vzz_1e21_V_per_m2": 11.1, "asymmetry": 0.73, "isotope": "73Ge", "quadrupole_coupling_size_MHz": 52.4, "highest_NQR_line_MHz": 8.35}}}, "structure": {"cell": {"a": 4.822, "c": 9.523}, "sites": [["Sr", "2a", 0, 0, 0], ["Al", "2a", 0, 0, 0.3622], ["Ge", "2a", 0, 0, 0.6318], ["Ge", "4b", 0, 0.5, 0.2488]], "relaxed_in": "r²SCAN", "starting_structure": "a calculated one from the Alexandria database"}, "ground_state": {"method": "r²SCAN", "program": "dft", "energy_above_hull_meV_per_atom": 133, "magnetic_order": "none"}, "notes_on_the_results": {"notes": ["By Löwdin's projections, Al's p orbital along the axis of Vzz holds 0.70 electrons, and the two across it 0.68 each on average. These counts move charge from anions to cations, so they compare only between sites with like neighbours, and to about 0.03 electron. In our tests an imbalance of under 0.2 electron followed the gradient poorly.", "At Sr, Ge1 and Ge2, a coarser mesh of k-points may change the gradient by up to a quarter, or by 0.04 × 10²¹ V/m² where it is small.", "The remaining notes are on the crystal's structure and ground state.", "The crystal's relaxation began in space group Fmm2 with 5 atoms in the primitive cell, and ended within 0.03 Å of the higher symmetry of space group I4mm."]}, "run_times": {"this_property": ["r²SCAN single point with electric field gradients (5 atoms, 3,456 k-points): 18 s on 16 vCPUs (AMD EPYC).", "r²SCAN single point with electric field gradients (5 atoms, 2,025 k-points): 34 s on 4 vCPUs (AMD EPYC).", "r²SCAN single point (5 atoms, 800 k-points): 39 s on 4 vCPUs (Intel Xeon).", "Together these used 9.7 vCPU-minutes."]}}